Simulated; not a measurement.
{"formula": "LiAc2InS5", "space_group": "Cmc2_1", "property": "orbital make-up of the electronic states", "method": {"name": "r²SCAN, with Löwdin's projections of the states", "program": "our DFT code", "known_error": "In our tests on 61 crystals, our DFT code and VASP agreed within 0.05 eV on a centre and 1 point on a share nine times in ten, but another choice of orbitals often changes a share by 10 to 60% of itself, and typically moves a centre by 0.1 eV, or by 0.3 for an early metal's d and 0.7 for a metal's p."}, "notes": ["Our DFT code projects the states on free atoms' orbitals, made orthogonal by Löwdin's method, and our own script averages over energy, so counts and shares are approximate.", "A shell's centre is the mean energy of the middle 80% of its filled states, over all its element's atoms, and its marks are the means around their 10% and 90% points. Its count includes its share of the bonds, so a formally empty shell has one too.", "Energies are from the valence-band top, and states are counted down to −12 eV, or −17 for In 5s, In 5p, Ac 6d and S 3p. A shell may have gaps between its marks, so its centre is a mean and needn't be a level. Weight in a distant band can pull a mark far out, and the centre too.", "The shares of the highest filled and the lowest empty state are means over any states that are degenerate with them. Those within 0.3 eV can differ, since a flatter band nearby can outweigh that state.", "The rest of the states lies in shells that aren't named, such as most elements' outer s, or in no orbital, as between the atoms. Most metals' empty p shells aren't projected on, so their neighbours' counts and shares take in part of that weight.", "The d shell of Ac is wide enough to take in part of the neighbours' states, so its weight in the filled states can be too high.", "The f shell of Ac is empty in the free atom, so its count is mixed in from other states, and its weight in the filled states depends much on the projection.", "r²SCAN puts the empty f levels of Ac too low, so their share of the lowest empty states can be too high.", "These states are calculated without spin–orbit coupling, which would split In 5p.", "The remaining notes are on the crystal's structure and ground state.", "The gap in r²SCAN is typically 20 to 30% too narrow, by our tests."], "values": {"filled_shells": {"In 5s": {"electrons_per_atom": 0.9, "centre_eV": -6.24, "lower_mark_eV": -12.3, "upper_mark_eV": -3.8}, "In 5p": {"electrons_per_atom": 1.6, "centre_eV": null, "lower_mark_eV": null, "upper_mark_eV": -1.7}, "Ac 6d": {"electrons_per_atom": 1.7, "centre_eV": null, "lower_mark_eV": null, "upper_mark_eV": -1.1}, "Ac 5f": {"electrons_per_atom": 0.5, "centre_eV": -2.84, "lower_mark_eV": -11.2, "upper_mark_eV": -0.6}, "S 3p": {"electrons_per_atom": 4.7, "centre_eV": -1.81, "lower_mark_eV": -3.8, "upper_mark_eV": -0.6}}, "shares_within_0.3_eV_of_the_valence_band_top_percent": {"S 3p": 92, "Ac 5f": 2, "Ac 6d": 2, "In 5p": 1, "the rest": 3}, "shares_within_0.3_eV_of_the_conduction_band_bottom_percent": {"In 5s": 38, "Ac 6d": 23, "S 3p": 18, "In 5p": 4, "Ac 5f": 3, "the rest": 16}, "shares_of_the_highest_filled_state_percent": {"S 3p": 96, "Ac 6d": 1, "the rest": 2}, "shares_of_the_lowest_empty_state_percent": {"In 5s": 45, "S 3p": 16, "Ac 6d": 13, "In 5p": 3, "Ac 5f": 2, "the rest": 21}}, "structure": {"cell": {"a": 4.179, "b": 17.532, "c": 11.658}, "sites": [["Li", "4a", 0, 0.226, 0], ["In", "4a", 0, 0.4145, 0.4678], ["Ac", "4a", 0, 0.1192, 0.2947], ["Ac", "4a", 0, 0.1284, 0.6744], ["S", "4a", 0, 0.032, 0.0496], ["S", "4a", 0, 0.2995, 0.3377], ["S", "4a", 0, 0.3066, 0.6393], ["S", "4a", 0, 0.3588, 0.9884], ["S", "4a", 0, 0.4884, 0.2751]], "relaxed_in": "r²SCAN", "starting_structure": "a calculated one from the Alexandria database"}, "ground_state": {"method": "r²SCAN", "program": "our DFT code", "energy_above_hull_meV_per_atom": 7, "magnetic_order": "none"}, "notes_on_the_results": {"notes": ["Part of In 5p lies far down, among the s bands, which pull its lower mark down to −12.8 eV, and can pull its centre too, which comes out at −5.70 eV, so neither is given as a value.", "Part of Ac 6d lies far down, among the s bands, which pull its lower mark down to −11.8 eV, and can pull its centre too, which comes out at −3.74 eV, so neither is given as a value."]}, "run_times": {"this_property": ["Our DFT code, r²SCAN single point with density of states (18 atoms, 108 k-points, 980-point k-mesh for the density of states): 4.1 min on 16 vCPUs (Intel Xeon)."]}}